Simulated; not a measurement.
{"formula": "FeV2O4", "space_group": "C2/c", "property": "the elastic constants, and the bulk, shear and Young's moduli", "method": {"name": "small strains, starting from the crystal as relaxed in PBE+U (U = 3.5 eV on Fe and 2.4 eV on V)", "program": "our DFT code", "run_in": "PBE+U", "as_run": ["Our DFT code strained the relaxed crystal, in PBE+U."], "by_quantity": ["elastic constant C₁₁, elastic constant C₁₂, elastic constant C₁₃, elastic constant C₃₃, elastic constant C₄₄, elastic constant C₆₆: PBE+U; in the listed cell's axes, as a mean over any domains of the calculated Fddd structure"], "in_general": "The cell is strained slightly along each independent direction, its atoms are relaxed, and the elastic constants are read from the stresses, in the ground state's own method and magnetic order. The moduli are Hill's means for a dense polycrystal at 0 K. They say how a perfect crystal gives at first, and nothing of when it yields or breaks. Our DFT code, VASP or ABINIT gives the forces and stresses, and our own scripts fit the constants to them. Outside our DFT code they also relax the atoms, and they correct VASP's stress for its cutoff."}, "notes": ["Our DFT code strained the relaxed crystal, in PBE+U."], "structure": {"cell": {"a": 8.6, "b": 8.33, "c": 6.134, "beta": 134.46}, "sites": [["Fe", "4e", 0, 0.3759, 0.25], ["V", "4a", 0, 0, 0], ["V", "4c", 0.25, 0.25, 0], ["O", "8f", 0.0115, 0.2425, 0.5391], ["O", "8f", 0.2222, 0.0076, 0.976]], "relaxed_in": "PBE+U (U = 3.5 eV on Fe and 2.4 eV on V)", "starting_structure": "a measured one from the Crystallography Open Database"}, "values": {"bulk_modulus_in_GPa": 162, "shear_modulus_in_GPa": 57, "Young's_modulus_in_GPa": 154}, "notes_on_the_results": {"notes": ["Elastic constants in GPa (atoms relaxed under strains of about 1%, x along a and y in the plane of a and b): C₁₁ = 218, C₁₂ = 140, C₁₃ = 135, C₂₂ = 188, C₂₃ = 129, C₃₃ = 250, C₄₄ = 71.6, C₅₅ = 77.4, C₆₆ = 69.9, C₁₅ = −0.2, C₂₅ = −0.2, C₃₅ = 2.4, C₄₆ = −0.4.", "A polycrystal, by Hill's mean: bulk modulus 162 GPa, shear modulus 57.3 GPa, Young's modulus 154 GPa, Poisson's ratio 0.34."]}, "run_times": {"this_calculation": ["Our DFT code, PBE+U relaxation in a fixed cell for the elastic constants, 9 runs (14 atoms, 5×5×5 k-mesh, spin-polarised): from 8 s (1 step) to 54 s (5 steps) on 16 vCPUs, summing to 3.5 min."]}}